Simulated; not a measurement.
{"formula": "CdIn2O4", "space_group": "Fd-3m", "property": "spin–orbit splittings at the band edges", "method": {"name": "r²SCAN with spin–orbit coupling", "program": "dft", "known_error": "In our tests on 11 semiconductors with no atom heavier than tellurium, r²SCAN's split-off energies were typically 5% under the measured ones (in Carrier and Wei, arXiv:cond-mat/0403409), while its gaps are usually too narrow, and its spin splittings have had only one test against measurement (Sakano et al., arXiv:1205.3005)."}, "notes": ["The bands, and so the gap, were made self-consistent with spin–orbit coupling, with no atom moved.", "The crystal has an inversion, which with time reversal keeps every level twofold, so no band's spins are split.", "The remaining notes are on the crystal's structure and ground state.", "The gap of an oxide of Zn, Cd, In or tetravalent Sn in r²SCAN is often half the real one."], "values": {"r²SCAN_gap_without_the_coupling_eV": 1.57, "r²SCAN_gap_with_the_coupling_eV": 1.56, "valence_top_at": "L", "conduction_bottom_at": "Γ", "valence_spin_splitting_meV": 0, "valence_spin_splitting_coefficient_α_eV_Å": 0, "conduction_spin_splitting_meV": 0, "conduction_spin_splitting_coefficient_α_eV_Å": 0}, "structure": {"origin_choice": 2, "cell": {"a": 9.201}, "sites": [["Cd", "8a", 0.125, 0.125, 0.125], ["In", "16d", 0.5, 0.5, 0.5], ["O", "32e", 0.2631, 0.2631, 0.2631]], "relaxed_in": "r²SCAN", "starting_structure": "a measured one from the Crystallography Open Database"}, "ground_state": {"method": "r²SCAN", "program": "dft", "energy_above_hull_meV_per_atom": 0, "magnetic_order": "none"}, "notes_on_the_results": {"notes": ["Without the coupling, neither edge is a threefold level that lies clear of the other bands, so no split-off energy is given."]}, "run_times": {"this_property": ["r²SCAN+SOC single point with band energies (14 atoms, 4×4×4 k-mesh, with a search for the band edges over many further k-points): 7 s on 16 vCPUs (AMD EPYC)."]}}